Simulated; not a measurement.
{"formula": "SrAl4S7", "space_group": "Pmn2_1", "property": "piezoelectric response", "method": {"name": "r²SCAN, from the Berry phases and stresses of strained cells, the Born charges and the vibrations at Γ, at 0 K", "program": "dft", "known_error": "In our tests of r²SCAN on three crystals like wurtzite, d₃₃ was 2 to 20% from the measured one, and a soft crystal's coefficients, or those whose electrons' and atoms' parts largely cancel, can be much further off."}, "notes": ["The coefficients are the independent ones of one domain, in Voigt's notation, with x along a and y in the plane of a and b. e is for a held strain, and d for a free crystal. Both change sign in the inverted crystal.", "The remaining notes are on the crystal's structure and ground state.", "The gap in r²SCAN is typically 20 to 30% too narrow, by our tests."], "caution": "Some of these results are doubtful; see the notes after them.", "structure": {"cell": {"a": 14.989, "b": 6.253, "c": 5.93}, "sites": [["Sr", "2a", 0, 0.1087, 0], ["Al", "4b", 0.1196, 0.662, 0.3215], ["Al", "4b", 0.248, 0.1774, 0.3348], ["S", "2a", 0, 0.8427, 0.4415], ["S", "4b", 0.1164, 0.3177, 0.4188], ["S", "4b", 0.1196, 0.7047, 0.9458], ["S", "4b", 0.248, 0.826, 0.4465]], "relaxed_in": "r²SCAN", "starting_structure": "a calculated one from the Alexandria database"}, "values": {"largest_longitudinal_e_C_per_m2": 0.95, "largest_longitudinal_d_pC_per_N": null, "largest_shear_d_pC_per_N": null, "size_of_hydrostatic_d_pC_per_N": 29.0, "largest_longitudinal_g_mV_m_per_N": 284, "largest_thickness_coupling_k2_percent": null, "largest_shear_thickness_coupling_k2_percent": null, "largest_clamped_film_e31f_C_per_m2": null, "largest_harvesting_figure_GPa": null, "e_C_per_m2": {"e15": 0.72, "e24": 0.19, "e31": 0.4, "e32": 0.36, "e33": 0.8}, "d_pC_per_N": null, "elastic_constants_GPa": {"C11": 47.7, "C12": 13.9, "C13": 6.3, "C22": 61.9, "C23": 1.3, "C33": 38.3, "C44": 14.7, "C55": 7.7, "C66": 8.5}}, "ground_state": {"method": "r²SCAN", "program": "dft", "energy_above_hull_meV_per_atom": 42, "magnetic_order": "none"}, "notes_on_the_results": {"notes": ["Strain coefficients, for a free crystal, as calculated but too unsure to count: d₁₅ = 94.0, d₂₄ = 12.7, d₃₁ = 4.5, d₃₂ = 4.4 and d₃₃ = 20.1 pC/N.", "The longitudinal e is largest in size along (x, y, z) = (0.64, 0.00, 0.77), at +0.95 C/m². Of that, −0.02 comes from the electrons with the atoms held, and +0.97 from the atoms' shifts.", "The coupling k² of a plate's longitudinal thickness vibration is too unsure to count as a result, since a strain or a vibration is so soft that a small error in its stiffness would change it by more than a quarter. A shear thickness vibration's k² is too unsure to count as a result, since a small error in the forces would change it by more than a quarter.", "A clamped film's transverse coefficient e₃₁,f is too unsure to count as a result, since a small error in the forces would change it by more than a quarter.", "The strain coefficients d are too unsure to count one by one, since together they would change by more than a quarter with C₁₁, C₂₂, … C₆₆ each 1 GPa stiffer and the vibrations stiffer by their likely error. Most of that change comes from the vibrations, the lowest of which is at 41 cm⁻¹. So stiffened, the largest longitudinal d would be 26.4 pC/N and the largest shear coefficient would be 54.0 pC/N. A plate's largest voltage coefficient g is less sensitive, and is 284 mV m/N in size, with the field along (x, y, z) = (0.69, 0.00, 0.72). The hydrostatic coefficient, which is the polarisation that an equal pressure on all sides gives, is less sensitive, and is 29.0 pC/N in size. For a field along the polar axis, in whichever sense gives the larger result, the least of the three principal strain coefficients is 4.4 pC/N, so the crystal swells in every direction.", "Those oversensitive figures came out as follows: the longitudinal k² 21.5%, the shear k² 38.4%, e₃₁,f 0.69 C/m², e₃₁,f²/ε 3.3 GPa, the largest longitudinal d 42.5 pC/N and the largest shear coefficient 94.0 pC/N."]}, "run_times": {"this_property": ["r²SCAN DFPT Γ-point phonons, permittivity and Born charges with their ground state (24 atoms, 18 k-points, further k-points of its own for the field's response): 56 s on 16 vCPUs (AMD EPYC).", "r²SCAN single point with Berry-phase polarisation (24 atoms, 40 k-points): 47 s on 4 vCPUs (Intel Xeon).", "r²SCAN single point with Berry-phase polarisation, 6 runs (24 atoms, 40 k-points): 13 to 28 s each on 16 vCPUs (Intel Xeon), summing to 2.0 min.", "Together these used 50 vCPU-minutes."]}}